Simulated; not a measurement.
{"formula": "ScMgIrPt", "space_group": "P4mm", "property": "optical response and colour of a metal", "method": {"name": "r²SCAN", "program": "dft", "known_error": "In our tests on 21 metals, its reflectance near 633 nm missed the measured one by 4 percentage points in the median, but by 19 to 28 in copper, TiN and AuAl₂, and in an earlier test by 38 in VN."}, "notes": ["The spectrum is that of independent particles, without local fields or spin–orbit coupling. The free electrons' damping isn't calculated, but taken as 0.1 eV. The transitions between bands are smeared by 0.1 eV, and their lifetimes, which would smooth peaks and dips, are left out.", "A reflectance is a flat surface's at normal incidence, and the colour is that of its mirror reflection in daylight. They and ε are means over polarisations. The film is free-standing and has that mean ε, and the sunlight is AM1.5G. The sphere is far smaller than the wavelength, and a value for a range is a mean over photon energy.", "The lowest plasmon is taken as the first energy at which ε₁ rises through zero with an ε₂ under 2, or under 5 if that zero is sharp. The strongest peak of energy loss can lie far higher. Over 8 eV ε₁ often grazes zero, so the plasmon can be many eV wide, and another zero could have counted. Its energy hasn't been tested against measurement."], "structure": {"cell": {"a": 3.227, "c": 6.165}, "sites": [["Sc", "1a", 0, 0, 0], ["Mg", "1a", 0, 0, 0.4908], ["Ir", "1b", 0.5, 0.5, 0.2469], ["Pt", "1b", 0.5, 0.5, 0.7382]], "relaxed_in": "r²SCAN", "starting_structure": "a calculated one from the Open Quantum Materials Database"}, "values": {"unscreened_plasma_energy_of_free_electrons_eV": 3.45, "least_unscreened_plasma_energy_over_polarisations_eV": 3.16, "polarisation_of_plasmon_and_onset": "along c", "lowest_plasmon_eV": 12.36, "interband_onset_eV": null, "reflectance_percent": {"450 nm": 48, "550 nm": 62, "633 nm": 68, "650 nm": 69}, "permittivity_at_633_nm": {"ε1": -12, "ε2": 17}, "interband_ε2": {"0.5 eV": 50, "0.75 eV": 105, "1 eV": 86, "1.25 eV": 51, "1.5 eV": 31, "2 eV": 16, "3 eV": 8.2, "5 eV": 10}, "plasmonic_quality_−ε1/ε2_at_633_nm": 0.73, "colour_CIELAB": {"L*": 83, "a*": 0, "b*": 13, "C*": 13}, "sunlight_absorbed_by_an_opaque_piece_percent": 33, "daylight_through_a_10_nm_film_percent": 31, "width_of_hyperbolic_range_eV": 0.0, "absorption_of_a_small_sphere_in_water_um2_per_um3": {"400 to 700 nm": 23, "700 to 1350 nm": 3.0}, "mean_interband_ε2_from_800_to_2500_nm": 70}, "ground_state": {"method": "r²SCAN", "program": "dft", "energy_above_hull_meV_per_atom": 31, "magnetic_order": "none"}, "notes_on_the_results": {"notes": ["The free electrons' plasma energy is 3.45 eV (3.2 across c and 4.0 along c). The plasmon is given for light polarised along c, where the crystal conducts best. That polarisation's ε₁ first rises through zero at 0.45 eV, but with an ε₂ of 43 that is too damped to count as a plasmon. The lowest zero that is sharp, or has little loss, is the plasmon at 12.36 eV.", "Up to 8 eV, the mean ε₂ of the transitions between bands has local peaks of 119 at 0.8 eV and 11 at 4.3 eV. For light polarised along c, the ε₂ of the transitions between bands is already over 1 at 0.3 eV, the lowest energy that is looked at, so no onset is given. A clear window, in which it stays under 1 just above the plasmon, is looked for only where the plasmon lies under 5 eV.", "At 633 nm, depending on the polarisation, it reflects 67% across c and 69% along c, a contrast of 2 points.", "Between 0.5 and 5 eV, a small sphere of it in water absorbs with its most prominent peak at 3.05 eV, where its cross-section for each volume is 37 μm² per μm³ and ε is −0.77 + 7.6i for the polarisation that absorbs most. By 5 eV that cross-section has risen further, to 48. The sphere's plasmon needs ε₁ near −3.5 and a small ε₂.", "From 4.39 eV to 5.07 eV, ε₁ is negative for one polarisation and positive for another, and that is the widest of several such stretches. But to count as hyperbolic it has to be larger in size than ε₂ in both, and no such range is 0.05 eV wide. Within that stretch it comes nearest at 4.68 eV, where ε is −1.5 + 10i across c and 3.0 + 9.5i along c."]}, "run_times": {"this_property": ["r²SCAN single point with independent-particle optics (4 atoms, 968 k-points, 484-point k-mesh for the optics, 64 bands, k·p interpolation between the k-points): 34 s on 4 vCPUs (AMD EPYC)."]}}